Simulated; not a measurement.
{"formula": "Li8Bi2PdO10", "space_group": "C2/m", "property": "refractive index and optical absorption", "method": {"name": "r²SCAN by independent particles, moved to HSE06's gap, without excitons, local fields, phonons or spin–orbit coupling", "program": "dft", "known_error": "In our tests on 54 crystals with direct gaps over 1.2 eV, it missed the refractive index measured below the gap by 3% on average, while Abbe numbers were about a quarter too high, and absorption near the edge was often only half the measured."}, "notes": ["If p, d or f levels of Bi form a band edge, spin–orbit coupling mixes them, which can brighten a weak or forbidden transition, though not one that parity forbids, and can shrink the spread between polarisations.", "If this gap lies between the filled and the empty d levels of Pd, excitations within that shell can absorb light far below it.", "The onsets share the error of HSE06's gap. We have no test on such crystals, and in our tests on nine compounds of Pd, Pt or Ir without moments, none an oxide, fluoride or chloride, HSE06 missed the measured gap by 0.3 eV on average, either way.", "The remaining notes are on the crystal's structure and ground state.", "In our tests on compounds of Rh, Ir, Pd, Pt or Au with oxygen or a halogen, the gap in r²SCAN was typically 30 to 50% narrower than HSE06's, which may itself be too wide."], "structure": {"cell": {"a": 9.665, "b": 4.212, "c": 11.031, "beta": 105.58}, "sites": [["Li", "4i", 0.0831, 0, 0.613], ["Li", "4i", 0.2484, 0, 0.907], ["Li", "4i", 0.3798, 0, 0.5391], ["Li", "4i", 0.4513, 0, 0.1972], ["Bi", "4i", 0.1834, 0, 0.2804], ["Pd", "2a", 0, 0, 0], ["O", "4i", 0.0362, 0, 0.8299], ["O", "4i", 0.1293, 0, 0.4463], ["O", "4i", 0.2121, 0, 0.0917], ["O", "4i", 0.326, 0, 0.7389], ["O", "4i", 0.4002, 0, 0.3592]], "relaxed_in": "r²SCAN", "starting_structure": "a measured one from the Crystallography Open Database"}, "values": {"refractive_index_at_long_wavelengths": 2.09, "electronic_permittivity": 4.37, "refractive_index_at_589_nm": 2.19, "refractive_index_at_589_nm_by_polarisation": {"along b": 2.08, "at 18° from a": 2.12, "at 34° from c": 2.36}, "birefringence_at_long_wavelengths": 0.221, "birefringence_at_589_nm": 0.273, "abbe_number": null, "onset_of_direct_absorption_at_1_per_μm_eV": 3.06, "onset_above_band_gap_eV": 0.49, "onset_of_direct_absorption_at_10_per_μm_eV": 3.67, "direct_absorption_at_589_nm_per_μm": 0, "efficiency_of_an_ideal_solar_cell_0.5_μm_thick_by_direct_absorption_percent": 4.4}, "ground_state": {"method": "r²SCAN", "program": "dft", "energy_above_hull_meV_per_atom": 0, "magnetic_order": "none"}, "notes_on_the_results": {"notes": ["Every transition is moved up by 1.10 eV, which makes the least direct gap 2.65 eV, as in HSE06. The band gap in HSE06 is 2.57 eV, and without phonons nothing is absorbed between the two.", "The transition across r²SCAN's least direct gap, at Γ, is forbidden or nearly so: its Kane energy 2|p|²/m is under 0.01 eV. No transition at that point up to 3.0 eV higher has a mean Kane energy of 1 eV.", "Direct absorption that is under 1 per μm, but can still matter in a thick piece, begins at the least direct gap of 2.65 eV.", "Some polarisation reaches 1 per μm at 2.82 eV, and at 3.37 eV all of them do, a spread of 0.55 eV. The first polarisation lies along b and the last at 22° from c, 90° apart.", "Up to 10 eV, the mean ε₂, smoothed, has peaks of 3.8 at 4.0 eV and 4.9 at 6.1 eV.", "The mean index rises by 0.0933 from 656 to 486 nm, for an Abbe number of 12.8, which doesn't count, since the crystal absorbs at or near those wavelengths.", "Sunlight (AM1.5G) offers 5.4 mA/cm² above the band gap of 2.57 eV, of which a film 500 nm thick on a mirror, with no reflection at its front, absorbs 2.1 by direct transitions. With only the radiative loss of a perfect absorber with that gap, a film's efficiency would be 4.4%."]}, "run_times": {"this_property": ["HSE06 single point with band energies (21 atoms, 100 k-points, bands at 6 k-points): 51 s on 16 vCPUs (AMD EPYC).", "r²SCAN single point with independent-particle optics, 2 runs (21 atoms, 98 k-points): 24 s (1 k-point for the optics, 33 empty bands) and 5.4 min (58 empty bands) on 4 vCPUs (AMD EPYC).", "Together these used 37 vCPU-minutes."]}}